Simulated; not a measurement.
{"formula": "LiAgCl4", "space_group": "C2/c", "property": "spin–orbit splittings at the band edges", "method": {"name": "r²SCAN with spin–orbit coupling", "program": "dft", "known_error": "In our tests on 11 semiconductors with no atom heavier than tellurium, r²SCAN's split-off energies were typically 5% under the measured ones (in Carrier and Wei, arXiv:cond-mat/0403409), while its gaps are usually too narrow, and its spin splittings have had only one test against measurement (Sakano et al., arXiv:1205.3005)."}, "notes": ["The bands, and so the gap, were made self-consistent with spin–orbit coupling, with no atom moved.", "The crystal has an inversion, which with time reversal keeps every level twofold, so no band's spins are split.", "Coordinates of k are in the reciprocal axes of the conventional cell."], "caution": "The crystal's structure or ground state is in some doubt; see the notes after the results.", "structure": {"cell": {"a": 12.552, "b": 3.787, "c": 12.467, "beta": 117}, "sites": [["Li", "4e", 0, 0.4486, 0.25], ["Ag", "4a", 0, 0, 0], ["Cl", "8f", 0.1148, 0.0371, 0.8975], ["Cl", "8f", 0.1348, 0.3645, 0.1519]], "relaxed_in": "r²SCAN+rVV10", "starting_structure": "a calculated one, made by putting other elements into a structure from the Materials Project or the Crystallography Open Database and relaxing it with the learned potential PET-OMat"}, "values": {"r²SCAN_gap_without_the_coupling_eV": 0.86, "r²SCAN_gap_with_the_coupling_eV": 0.86, "valence_top_at": "near k = (0.22, 0, −0.03)", "conduction_bottom_at": "zone-boundary point k = (1, 0, 0)", "valence_spin_splitting_meV": 0, "valence_spin_splitting_coefficient_α_eV_Å": 0, "conduction_spin_splitting_meV": 0, "conduction_spin_splitting_coefficient_α_eV_Å": 0}, "ground_state": {"method": "r²SCAN+rVV10", "program": "dft", "energy_above_hull_meV_per_atom": 17, "magnetic_order": "none"}, "notes_on_the_results": {"notes": ["Without the coupling, neither edge is a threefold level that lies clear of the other bands, so no split-off energy is given.", "The remaining notes are on the crystal's structure and ground state.", "At its size, the gap in r²SCAN+rVV10 is typically 20 to 40% too narrow, by our tests, and can be under half the real one."]}, "run_times": {"this_property": ["r²SCAN single point, 2 runs (12 atoms): 9 s (36 k-points) and 25 s (180 k-points) on 4 vCPUs (Intel Xeon).", "r²SCAN single point with band energies (12 atoms, 120 k-points, bands at 152 k-points): 20 s on 16 vCPUs (Intel Xeon).", "r²SCAN single point with band energies (12 atoms, 120 k-points, bands at 20 k-points): 32 s on 4 vCPUs (Intel Xeon).", "r²SCAN+SOC single point with band energies (12 atoms, 64 k-points, with a search for the band edges over many further k-points): 10 s on 16 vCPUs (AMD EPYC).", "Together these used 12 vCPU-minutes."]}}